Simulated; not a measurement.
{"formula": "HfGaAl", "space_group": "Imma", "property": "plasma frequency and Fermi velocity", "method": {"name": "r²SCAN", "program": "The DFT code and BoltzTraP2 26.3.1", "known_error": "In our tests on 28 metals, its plasma frequencies missed the measured ones by 13% in the median and were mostly too high, most of all in the magnets Fe and FeSn, at 1.7 and 2.6 times the measured."}, "notes": ["BoltzTraP2 interpolated the bands from 13824 irreducible k-points. The sums over the Fermi surface are at 300 K, without spin–orbit coupling. The plasma frequency is Drude's, unscreened. All electrons are taken to have one mean free path λ, which isn't calculated. Correlations that make electrons heavier are left out."], "structure": {"cell": {"a": 5.23, "b": 5.211, "c": 7.365}, "sites": [["Hf", "4e", 0, 0.25, 0.6215], ["Ga", "4a", 0, 0, 0], ["Al", "4c", 0.25, 0.25, 0.25]], "relaxed_in": "r²SCAN", "starting_structure": "a calculated one from the Alexandria database"}, "values": {"plasma_frequency_eV": 2.26, "rms_fermi_velocity_1e5_m_per_s": 4.05, "resistivity_times_mean_free_path_1e-16_ohm_m2": 43.5, "lowest_plasma_frequency_eV": 2.18, "highest_plasma_frequency_eV": 2.42, "resistivity_times_mean_free_path_along_best_axis_1e-16_ohm_m2": 40.8, "resistivity_times_mean_free_path_along_worst_axis_1e-16_ohm_m2": 45.2}, "ground_state": {"method": "r²SCAN", "program": "dft", "energy_above_hull_meV_per_atom": 27, "magnetic_order": "none"}, "notes_on_the_results": {"notes": ["The plasma frequency is 2.42 eV along b, 2.19 along a and 2.18 along c, with a root mean square of 2.26. On their own k-mesh, these sums have 0.20 states per eV and atom at the Fermi level.", "The resistivity times λ is 40.8 × 10⁻¹⁶ Ω m² along b, 44.9 along a and 45.2 along c, with a harmonic mean of 43.5."]}, "run_times": {"this_property": ["r²SCAN single point with band energies, 2 runs (6 atoms, 432 k-points): 20 s (bands at 125 k-points) and 29 s (bands at 298 k-points) on 4 vCPUs (Intel Xeon).", "r²SCAN single point with band energies, 14 runs (6 atoms, 432 k-points): from 5 s (bands at 320 k-points) to 52 s (bands at 2,765 k-points) on 16 vCPUs, summing to 4.0 min.", "BoltzTraP2, band interpolation and Boltzmann transport, 4 runs (6 atoms, 5 bands): from 5 s (125 irreducible k-points) to 25 s (2,197 irreducible k-points) on 4 vCPUs (Intel Xeon), summing to 43 s.", "BoltzTraP2, band interpolation and Boltzmann transport, 2 runs (6 atoms, 5 bands): 2.6 min (6,346 irreducible k-points) and 14 min (13,824 irreducible k-points) on 32 vCPUs.", "Together these used 9.8 vCPU-hours."]}}